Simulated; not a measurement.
{"material": "amorphous In₈₂Si₁₈ oxide", "family": "amorphous oxide semiconductors", "design": {"base": "In", "second": "Si", "second_percent": 18, "third": null, "third_percent": 0, "fourth": null, "fourth_percent": 0}, "nominal_atomic_percent": {"In": 31.66, "O": 61.39, "Si": 6.95}, "method": "One cell of this glass, which learned potentials quenched from the melt and DFT then relaxed. One cell's values scatter about the glass's. Springs kept the hot anions from pairing. So fast a quench leaves more disorder than a real glass has, and the composition may really crystallise or unmix. VASP then calculated the cells in r²SCAN+rVV10 at one k-point, without spin. A cell counts as relaxed if no force is over 0.15 eV/Å. A learned potential proposes how the ions follow a strain or a field, and directions in which it slides are pinned. That can leave one cell's modulus a fifth too high. The moduli are Voigt's averages, an upper bound. Neighbours are counted within 1.32 times the cation's usual distance to its three nearest anions, and their means are over the cations. The mean bond length averages each kind of bond's median. The formation energy is from the elements' crystals and molecules, whose runs had their own cutoff and k-meshes, with no correction. The electrons' responses are plain r²SCAN's. ε∞ is from our DFT code, by perturbation theory on a 3×3×3 mesh, with the cells as VASP had relaxed them. The ions' part of κ is VASP's, with Born charges from a finite field at one k-point. The spectrum is VASP's, of independent electrons on a 3×3×3 mesh, with the empty bands raised by HSE06's shift. Tauc's line is fitted where α is 30,000 to 200,000 per cm, and no gap is given where it ends well below the cells' lowest transitions. The index is at 633 nm, from our DFT code's ε∞, with that spectrum's dispersion.", "check_against_measurements": {"summary": "Against measurements on dense films and bulk glasses of oxides and oxynitrides, this method's mean error, and its root-mean-square error in a change, were: density 1% low and 5% (45 cases); Young's modulus 18% low and 21% (29 cases); index 1% high and 3% (34 cases); dielectric constant κ 3% low and 37% (76 cases); Tauc gap 13% low and 23% (31 cases, and 1 with no value). Over amorphous materials of all sorts, they were 1% high and 2% for 50 bond lengths, and 1% high and 13% for 53 coordination numbers. No formation energy or thermal conductivity was compared. Those cases had ε∞ from VASP's finite field at one k-point, so the index and κ with our DFT code's ε∞ haven't been compared with measurements.", "properties": {"density": {"bar": "met", "least_change_taken_as_resolved": "12%"}, "Young's modulus": {"bar": "missed, with an error in a change of 21% (23% among films), against a bar of 11% and 64% for predicting no change", "least_change_taken_as_resolved": "26%"}, "refractive index": {"bar": "missed, with an error in a change of 4.1% among films, against a bar of 3.5% and 19% for predicting no change", "least_change_taken_as_resolved": "7%"}, "dielectric constant κ": {"bar": "missed, with an error in a change of 37% (45% among films), against a bar of 15% and 90% for predicting no change", "least_change_taken_as_resolved": "57%"}, "mean bond length": {"bar": "missed, with an error in a change of 2.7% among films, against a bar of 2% and 22% for predicting no change", "least_change_taken_as_resolved": "4%"}, "mean coordination number": {"bar": "missed, with an error in a change of 13% (15% among films), against a bar of 10% and 69% for predicting no change", "least_change_taken_as_resolved": "17%"}}}, "atoms_in_the_cell": {"In": 32, "O": 62, "Si": 7}, "density_g_per_cm3": 5.963, "youngs_modulus_gpa": 84.804, "mean_coordination": 5.256, "mean_bond_length_angstrom": 2.081, "formation_energy_ev_per_atom": -1.999, "static_dielectric_constant": 13.702, "refractive_index": 2.025, "bulk_modulus_gpa": 93.78, "shear_modulus_gpa": 31.425, "electronic_dielectric_constant": 3.914, "hse06_gap_between_levels_at_gamma_ev": 2.615, "failures": [], "structure_from_the_learned_potential": {"cubic_cell_side_angstrom": 11.114, "positions_angstrom": {"In": [[0.417, 4.966, 10.114], [8.64, 6.845, 10.309], [6.52, 7.928, 4.215], [3.406, 7.165, 4.724], [3.971, 1.691, 7.195], [10.455, 10.137, 10.763], [8.663, 0.711, 2.114], [1.452, 7.782, 11.088], [11.093, 11.103, 7.01], [6.711, 3.114, 2.215], [8.73, 9.976, 4.864], [4.913, 7.992, 9.72], [2.148, 9.103, 7.906], [5.235, 5.451, 6.744], [6.108, 0.747, 10.316], [9.561, 2.431, 4.602], [2.526, 0.376, 9.791], [7.158, 9.373, 0.87], [3.845, 1.567, 1.769], [7.034, 2.531, 7.007], [1.619, 1.983, 4.769], [9.615, 7.947, 2.264], [0.316, 7.681, 5.591], [0.88, 2.133, 0.873], [5.826, 9.798, 7.139], [5.629, 0.596, 4.348], [0.522, 5.282, 3.747], [3.924, 9.53, 1.609], [0.544, 10.536, 2.847], [5.782, 6.439, 1.509], [9.405, 5.009, 7.006], [0.949, 2.907, 7.936]], "O": [[1.859, 5.624, 0.471], [8.343, 5.166, 0.447], [6.521, 9.883, 5.08], [5.242, 7.321, 5.711], [2.541, 9.75, 3.28], [3.581, 0.475, 5.098], [1.228, 9.71, 9.933], [6.579, 7.385, 10.894], [10.365, 8.842, 4.085], [2.46, 2.856, 6.445], [10.997, 1.957, 6.306], [5.42, 9.91, 11.056], [1.976, 4.707, 8.66], [9.004, 8.676, 0.21], [4.516, 2.691, 3.55], [2.035, 0.229, 7.717], [1.749, 1.376, 2.742], [2.212, 6.56, 6.598], [2.818, 0.11, 0.679], [4.172, 9.408, 8.364], [4.555, 5.164, 0.483], [0.264, 8.931, 1.427], [1.109, 1.978, 9.849], [8.822, 0.047, 6.663], [0.213, 9.05, 7.07], [10.126, 5.79, 2.349], [4.766, 7.79, 2.914], [8.188, 8.008, 5.848], [7.971, 1.78, 8.643], [9.883, 10.996, 8.937], [3.508, 8.015, 0.256], [10.426, 4.117, 8.52], [4.394, 1.18, 9.175], [7.116, 10.522, 8.712], [9.003, 6.924, 8.227], [10.72, 6.76, 10.614], [2.761, 3.151, 0.749], [7.885, 0.24, 0.277], [4.202, 6.241, 8.386], [8.192, 9.816, 2.703], [10.64, 0.513, 1.172], [10.531, 5.826, 5.506], [7.516, 7.311, 2.497], [6.56, 8.011, 8.048], [2.891, 9.041, 5.77], [5.83, 4.838, 3.019], [7.318, 5.711, 6.88], [8.432, 3.49, 5.886], [1.111, 10.94, 5.015], [1.944, 7.308, 9.035], [4.04, 5.018, 5.009], [9.876, 0.518, 3.87], [5.274, 3.463, 7.248], [5.812, 0.87, 6.479], [7.351, 1.64, 3.629], [1.507, 7.028, 3.93], [8.809, 3.369, 2.342], [5.051, 11.057, 2.51], [10.717, 3.815, 0.624], [5.66, 2.179, 0.756], [0.216, 3.314, 3.875], [3.107, 4.835, 2.677]], "Si": [[2.622, 10.303, 4.813], [7.73, 7.273, 7.235], [9.487, 4.57, 1.417], [3.103, 4.736, 0.989], [4.365, 4.315, 3.614], [8.435, 0.252, 8.288], [2.579, 6.128, 8.124]]}}, "structure_relaxed_by_dft": {"cubic_cell_side_angstrom": 11.064, "positions_angstrom": {"In": [[0.411, 4.938, 10.07], [8.583, 6.82, 10.257], [6.514, 7.879, 4.204], [3.399, 7.148, 4.694], [3.94, 1.697, 7.153], [10.415, 10.094, 10.704], [8.636, 0.734, 2.09], [1.443, 7.736, 11.055], [11.033, 11.06, 6.965], [6.677, 3.101, 2.201], [8.689, 9.952, 4.827], [4.89, 7.972, 9.693], [2.116, 9.044, 7.876], [5.21, 5.452, 6.737], [6.094, 0.783, 10.243], [9.494, 2.429, 4.57], [2.538, 0.357, 9.745], [7.115, 9.37, 0.858], [3.825, 1.545, 1.767], [6.993, 2.534, 6.991], [1.593, 1.988, 4.737], [9.579, 7.894, 2.236], [0.291, 7.645, 5.545], [0.872, 2.115, 0.868], [5.778, 9.749, 7.102], [5.616, 0.597, 4.337], [0.551, 5.243, 3.695], [3.911, 9.475, 1.61], [0.542, 10.477, 2.837], [5.782, 6.403, 1.506], [9.373, 4.984, 6.961], [0.951, 2.877, 7.901]], "O": [[1.845, 5.592, 0.491], [8.265, 5.124, 0.447], [6.492, 9.834, 5.056], [5.222, 7.324, 5.708], [2.541, 9.69, 3.275], [3.577, 0.474, 5.084], [1.233, 9.653, 9.881], [6.552, 7.358, 10.852], [10.321, 8.813, 4.049], [2.441, 2.874, 6.389], [10.933, 1.969, 6.266], [5.375, 9.883, 10.986], [1.988, 4.654, 8.643], [8.952, 8.658, 0.192], [4.519, 2.671, 3.554], [2.023, 0.248, 7.667], [1.755, 1.362, 2.733], [2.206, 6.512, 6.569], [2.789, 0.08, 0.689], [4.132, 9.375, 8.339], [4.559, 5.124, 0.484], [0.271, 8.882, 1.418], [1.103, 1.947, 9.808], [8.766, 0.089, 6.619], [0.183, 9.001, 7.037], [10.071, 5.751, 2.336], [4.757, 7.746, 2.903], [8.178, 7.985, 5.821], [7.918, 1.787, 8.643], [9.84, 10.944, 8.883], [3.499, 7.95, 0.271], [10.378, 4.088, 8.482], [4.375, 1.202, 9.133], [7.075, 10.473, 8.669], [8.991, 6.892, 8.188], [10.647, 6.719, 10.6], [2.753, 3.124, 0.741], [7.854, 0.273, 0.257], [4.186, 6.227, 8.384], [8.142, 9.787, 2.683], [10.593, 0.504, 1.162], [10.491, 5.776, 5.447], [7.513, 7.246, 2.507], [6.54, 7.979, 8.031], [2.877, 8.996, 5.766], [5.821, 4.823, 3.023], [7.289, 5.694, 6.843], [8.38, 3.482, 5.857], [1.101, 10.888, 4.999], [1.896, 7.249, 9.005], [4.03, 5.016, 5.0], [9.844, 0.519, 3.848], [5.23, 3.461, 7.211], [5.788, 0.867, 6.465], [7.33, 1.643, 3.633], [1.505, 7.002, 3.892], [8.771, 3.322, 2.323], [5.047, 11.001, 2.497], [10.659, 3.785, 0.61], [5.626, 2.176, 0.744], [0.197, 3.287, 3.802], [3.1, 4.795, 2.673]], "Si": [[2.614, 10.258, 4.804], [7.713, 7.251, 7.207], [9.431, 4.537, 1.404], [3.101, 4.704, 0.982], [4.36, 4.294, 3.617], [8.388, 0.264, 8.249], [2.566, 6.082, 8.099]]}}, "run_times": ["r²SCAN response to a field in our DFT code, 4 runs (101 atoms): 27 to 35 s each on one H100."]}